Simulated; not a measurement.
{"formula": "LiInSe2", "space_group": "I-42d", "property": "Raman spectrum", "method": {"name": "harmonic modes at Γ, from force constants by displacements in r²SCAN+rVV10, and Born charges and Raman tensors by perturbation theory in r²SCAN, with Placzek's formula for a powder's areas at 532 nm and 300 K, off resonance", "program": "The DFT code, with our own scripts for the modes, their symmetries and their areas", "known_error": "In our tests on 40 insulators, half of 110 measured Raman lines were met within 1.4%, and nine in ten within 7%; the line of largest area was the one that is measured strongest in 8 of 10 crystals (whose spectra we took from memory), and no efficiency was set against a measured one."}, "notes": ["Strongest means of largest area. Widths aren't calculated, and a narrow line may stand taller.", "Only a few kinds of bond are examined in naming a mode's motion, so it may also stretch others.", "Stability away from Γ wasn't calculated.", "The remaining notes are on the crystal's structure and ground state.", "The gap in r²SCAN+rVV10 is typically 20 to 30% too narrow, by our tests."], "caution": "Some of these results are doubtful; see the notes after them.", "values": {"lines_allowed_by_symmetry": 13, "strongest_line_cm-1": 162, "strongest_line_percent_of_area": 50, "strongest_line_efficiency_1e-9_per_cm_per_sr": 1500, "total_efficiency_1e-9_per_cm_per_sr": 3000, "lines": [{"frequency_cm-1": 63, "symmetry": "E", "area_percent_of_strongest": 4, "kinetic_energy_and_motion": "Se 58%, In 39%"}, {"frequency_cm-1": 80, "symmetry": "B2", "area_percent_of_strongest": 30, "kinetic_energy_and_motion": "Se 66%, In 28%"}, {"frequency_cm-1": 84, "symmetry": "E", "area_percent_of_strongest": 43, "kinetic_energy_and_motion": "Se 65%, In 32%"}, {"frequency_cm-1": 90, "symmetry": "B1", "area_percent_of_strongest": 3, "kinetic_energy_and_motion": "In 52%, Se 44%"}, {"frequency_cm-1": 162, "symmetry": "A1", "area_percent_of_strongest": 100, "kinetic_energy_and_motion": "Se 100%"}, {"frequency_cm-1": 202, "symmetry": "E", "area_percent_of_strongest": 3, "kinetic_energy_and_motion": "In 53%, Se 46%; stretches In–Se"}, {"frequency_cm-1": 206, "symmetry": "B1", "area_percent_of_strongest": 2, "kinetic_energy_and_motion": "Se 53%, In 47%; stretches In–Se"}, {"frequency_cm-1": 206, "symmetry": "B2", "area_percent_of_strongest": 4, "kinetic_energy_and_motion": "Se 69%, In 31%; stretches In–Se"}, {"frequency_cm-1": 211, "symmetry": "E", "area_percent_of_strongest": 4, "kinetic_energy_and_motion": "Se 65%, In 35%; stretches In–Se"}, {"frequency_cm-1": 335, "symmetry": "E", "area_percent_of_strongest": "<1", "kinetic_energy_and_motion": "Li 96%; stretches Li–Se"}, {"frequency_cm-1": 340, "symmetry": "E", "area_percent_of_strongest": 5, "kinetic_energy_and_motion": "Li 94%; stretches Li–Se"}, {"frequency_cm-1": 344, "symmetry": "B2", "area_percent_of_strongest": 2, "kinetic_energy_and_motion": "Li 91%; stretches Li–Se"}, {"frequency_cm-1": 359, "symmetry": "B1", "area_percent_of_strongest": "<1", "kinetic_energy_and_motion": "Li 96%; stretches Li–Se"}], "optical_modes_by_where_symmetry_allows_them": {"Raman": "A1 + 3B1", "Raman and infrared": "3B2 + 6E", "neither Raman nor infrared": "2A2"}, "mean_electronic_permittivity": 5.37}, "structure": {"cell": {"a": 5.948, "c": 11.687}, "sites": [["Li", "4a", 0, 0, 0], ["In", "4b", 0, 0, 0.5], ["Se", "8d", 0.241, 0.25, 0.125]], "relaxed_in": "r²SCAN+rVV10", "starting_structure": "a calculated one from the Materials Project"}, "ground_state": {"method": "r²SCAN+rVV10", "program": "dft", "energy_above_hull_meV_per_atom": 0, "magnetic_order": "none"}, "notes_on_the_results": {"notes": ["In the vibration at 162 cm⁻¹, with the largest move of an atom taken as 0.1 Å, the first-order changes of length include +0.06 Å for Li–Se (2.53 Å long) and −0.06 Å for In–Se (2.59 Å long).", "With a least direct gap of only 2.11 eV in r²SCAN+rVV10, the Raman strengths are rough, and in our test a gap of 1.2 eV gave ZnO the wrong strongest line. They grow fast as a gap narrows, so any error in the gap shows in them, and a laser of 2.33 eV that is near the real gap, or above it, gives other strengths, by resonance.", "Polar modes are given at their transverse frequencies, with only the Raman area that is scattered within about 15 cm⁻¹ of those. Their longitudinal and oblique waves scatter at other frequencies, up to 369 cm⁻¹, and are left out of the lines, the total and the shares."]}, "run_times": {"this_property": ["r²SCAN+rVV10 finite-difference Γ-point phonons with their ground state (8 atoms, 75 k-points): 32 s on 16 vCPUs (AMD EPYC).", "r²SCAN DFPT permittivity and Born charges with their ground state (8 atoms, 75 k-points, further k-points of its own for the field's response): 53 s on 4 vCPUs (AMD EPYC).", "r²SCAN DFPT Raman tensors and χ⁽²⁾ with their ground state (8 atoms, 4×4×4 k-mesh, 6×6×6 k-mesh for the density and further k-points of its own for the field's response): 65 s on 16 vCPUs (AMD EPYC).", "Together these used 29 vCPU-minutes."]}}